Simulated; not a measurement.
{"formula": "CuSbSe2", "space_group": "Pm", "property": "relaxed structure and formation energy", "method": {"name": "r²SCAN+rVV10", "program": "dft", "known_error": "On layered crystals in our tests, it missed measured formation enthalpies by 0.08 eV per atom and volumes by 1.9% on average. Its competing phases and elements may have used any of our builds. Put on one zero, their energies agreed within 0.13 meV per atom in nine of ten, but about one magnetic run in fifty ended in another state."}, "notes": ["A learned potential took the relaxation's first steps, and DFT finished it. No distortion of lower symmetry was looked for, except any that an order of spins or orbitals brings, so the crystal may be unstable against one.", "The values with spin–orbit coupling rest on a further run, with no atom moved. All the others leave it out.", "The hull is built from a list of measured and predicted phases of these elements, in the same method. Most of those were relaxed by a learned potential and then loosely by DFT, which in a few left the potential's cell as it was.", "In our tests the cohesive energies of 22 transition metals missed by 0.4 eV per atom on average, and a compound carries its elements' errors in proportion.", "A label such as Se1 counts that element's sites, in the structure's order.", "The formation energy is relative to fcc Cu, rhombohedral Sb and trigonal Se.", "r²SCAN+rVV10 puts Cu's and Ag's filled d levels too high, so such a compound's gap is typically 0.6 to 1.1 eV too narrow, and can close."], "caution": "Some of these results are doubtful; see the notes after them.", "values": {"formation_energy_eV_per_atom": -0.156, "energy_above_hull_meV_per_atom": 90, "cohesive_energy_eV_per_atom": 3.24, "band_gap_eV": 0.0, "states_at_fermi_level_per_eV_per_atom": 0.03, "unenhanced_sommerfeld_coefficient_mJ_per_K2_per_mol_of_atoms": 0.06, "density_g_per_cm3": 5.69, "volume_Å3_per_atom": 25.05, "magnetic_order": "none", "formation_energy_with_spin_orbit_eV_per_atom": -0.153, "band_gap_with_spin_orbit_eV": 0.0, "states_at_fermi_level_with_spin_orbit_per_eV_per_atom": 0.04, "dimensions_of_bonding": 2, "is_polar": true, "nearest_neighbours_Å": {"Cu–Se": 2.34, "Sb–Se": 2.54}, "neighbours": {"Cu": "3 Se (2 at 2.34 and 1 at 2.36 Å) [CuSe₃, with angles of 113 and 120°]", "Sb": "6 Se (3 at 2.54 to 2.71 and 3 at 3.23 to 3.41 Å)", "Se1": "1 Cu at 2.36 Å and 4 Sb (2 at 2.71 and 2 at 3.23 Å)", "Se2": "2 Cu at 2.34 Å and 2 Sb at 2.54 and 3.41 Å"}, "shortest_distances_of_other_pairs_Å": {"Cu–Sb": 3.8}, "lowest_mixture_of_other_formulas": [{"formula": "Sb2Se3", "space_group": "Pnma", "share_of_atoms": 0.625, "formation_energy_eV_per_atom": -0.289, "structure_is_from": "the Materials Project"}, {"formula": "Cu3Se2", "space_group": "P-42_1m", "share_of_atoms": 0.312, "formation_energy_eV_per_atom": -0.182, "structure_is_from": "the Materials Project"}, {"formula": "Cu", "share_of_atoms": 0.062}], "energy_above_that_mixture_meV_per_atom": 81}, "measured": ["Measured on CuSbSe2 (phase not stated): band gap 1.1 eV (approximate).", "Measured on CuSbSe2 (Pnma): band gap 1.09 eV.", "Measured on CuSbSe2 (Pnma): band gap 1.04 eV (powder, diffuse reflectance).", "Measured on CuSbSe2 (Pnma): formation enthalpy -98.4 kJ/mol (at 298 K, by electromotive force measurements).", "Measured on CuSbSe2 (Pnma): formation enthalpy -98.49 kJ/mol (powder, 298 K, EMF)."], "structure": {"cell": {"a": 4.221, "b": 4.059, "c": 5.933, "beta": 99.76}, "sites": [["Cu", "1a", 0, 0, 0], ["Sb", "1b", 0.3114, 0.5, 0.5422], ["Se", "1a", 0.7413, 0, 0.6155], ["Se", "1b", 0.2593, 0.5, 0.1094]], "relaxed_in": "r²SCAN+rVV10", "before_relaxation": {"source": "a calculated one from the Alexandria database", "space_group": "Pm", "cell": {"a": 4.369, "b": 4.094, "c": 6.061, "beta": 100.91}, "sites": [["Cu", "1a", 0, 0, 0], ["Sb", "1b", 0.3147, 0.5, 0.5452], ["Se", "1a", 0.7403, 0, 0.6186], ["Se", "1b", 0.2509, 0.5, 0.1143]]}}, "notes_on_the_results": {"notes": ["The states at the Fermi level are averaged over about 0.1 eV. Its bands overlap so little that this average may be what gives it most of them, so they and the Sommerfeld coefficient are only rough.", "Through its 3 Se, Cu shares edges with 2 Sb, and corners with 2 Cu (Cu–Se–Cu 120°) and 4 Sb. Through its 6 Se, Sb shares edges with 2 Cu and 4 Sb, and corners with 4 Cu and 6 Sb (Sb–Se–Sb 160 to 171°).", "The strongest bonds, judged by their lengths, form layers, and the shortest contact between those is Sb–Se at 3.23 Å.", "The crystal lies 90 meV per atom above another structure of this formula, one from the Materials Project in space group Pnma. That structure has a formation energy of −0.246 eV per atom and 23.5 Å³ per atom, and is listed with 16 atoms in its primitive cell. On its own mesh of k-points, that structure's gap is 0.7 eV in r²SCAN+rVV10 (a full calculation, which looks between those k-points, may find it up to 1 eV narrower, or closed). The Materials Project or the COD lists a sample in that space group.", "No lower state came from starting with parallel spins.", "It has no gap, as the valence and conduction bands overlap, by at least 0.12 eV.", "With spin–orbit coupling it has no gap, as the valence and conduction bands overlap by at least 0.04 eV. Without it there is none, as they overlap by at least 0.12 eV. The two overlaps come from different k-points, so a change in them needn't all be the coupling's."]}, "run_times": {"relaxation_and_ground_state": ["The learned potential PET-MAD, first guess at the structure, which DFT may not use (4 atoms): 10 s on 4 vCPUs (Intel Xeon).", "r²SCAN+rVV10 single point, 5 runs (4 atoms): from 7 s (336 k-points, light settings) to 14 s (336 k-points, spin-polarised, light settings) on 4 vCPUs (AMD EPYC), summing to 49 s.", "r²SCAN+rVV10 relaxation, 2 runs (4 atoms): 18 s (350 k-points, 10 steps) and 45 s (2,160 k-points, 8 steps) on 16 vCPUs.", "r²SCAN+rVV10 relaxation (4 atoms, 200 k-points, 7 steps): 15 s on 4 vCPUs (AMD EPYC).", "r²SCAN+rVV10 single point with band energies, 2 runs (4 atoms, 420 k-points): 10 s (bands at 594 k-points) and 26 s (bands at 2,058 k-points) on 16 vCPUs.", "r²SCAN+rVV10 single point with band energies (4 atoms, 420 k-points, bands at 10 k-points): 17 s on 4 vCPUs (AMD EPYC).", "r²SCAN+rVV10 single point with density of states (4 atoms, 1,400 k-points): 24 s on 16 vCPUs (AMD EPYC).", "r²SCAN+rVV10+SOC single point with density of states (4 atoms, 1,400 k-points): 55 s on 16 vCPUs (AMD EPYC).", "r²SCAN+rVV10+SOC single point with band energies (4 atoms, 1,400 k-points, bands at 13 k-points): 32 s on 16 vCPUs (AMD EPYC).", "Together these used 62 vCPU-minutes."]}}